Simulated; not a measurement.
{"formula": "AuGeSb", "space_group": "C2", "property": "Mössbauer parameters", "of": {"nucleus": "121Sb"}, "method": {"name": "r²SCAN+rVV10", "program": "dft", "known_error": "In our tests its isomer shifts missed 16 measured ones by 0.5 mm/s on average, and its quadrupole couplings missed 83 measured ones of various elements, three of them Sb's, by 10% in the median."}, "notes": ["The parameters are for atoms at rest. Velocities are for the γ ray of 37.13 keV. The coupling is eQVzz, for the ground level's tabulated quadrupole moment Q of −543 mb (Stone, IAEA, INDC(NDS)-0833, 2021).", "The isomer shift is against InSb, from the density at the nucleus by a straight line that is fitted to the measured shifts of 16 sites. In our tests that line put InSb itself at +0.47 mm/s, and not at zero. How well it ranks similar crystals hasn't been tested.", "Spin–orbit coupling is left out, which can move the gradients at and beside Au and Sb. In our tests it moved some heavy elements' by next to nothing, and Bi's in Bi₂Se₃ by over half."], "caution": "The crystal's structure or ground state is in some doubt; see the notes after the results.", "values": {"sites": {"Sb": {"isomer_shift_mm_per_s": -0.47, "quadrupole_coupling_mm_per_s": -4.64, "Vzz_1e21_V_per_m2": 10.6, "asymmetry": 0.31, "Vzz_axis": "towards a neighbouring Sb"}}}, "structure": {"cell": {"a": 7.519, "b": 6.579, "c": 6.629, "beta": 117.12}, "sites": [["Au", "4c", 0.2473, 0, 0.2657], ["Ge", "4c", 0.1841, 0.8504, 0.5726], ["Sb", "4c", 0.2107, 0.6232, 0.0974]], "relaxed_in": "r²SCAN+rVV10", "starting_structure": "a guess, made by putting other elements into another crystal's structure, and relaxing or resizing it with learned potentials"}, "ground_state": {"method": "r²SCAN+rVV10", "program": "dft", "energy_above_hull_meV_per_atom": 7, "magnetic_order": "none"}, "notes_on_the_results": {"notes": ["By Löwdin's projections, Sb's valence shell holds 1.68 s and 3.35 p electrons, of which the p orbital along the axis of Vzz holds 1.03 electrons, and the two across it 1.16 each on average. These counts move charge from anions to cations, so they compare only between sites with like neighbours, and to about 0.03 electron. In our tests an imbalance of under 0.2 electron followed the gradient poorly. In a few test crystals an s electron was worth about −19 mm/s of shift, and a p electron +1.", "The remaining notes are on the crystal's structure and ground state.", "The ground state's bands, in r²SCAN+rVV10, touch or overlap only slightly, and that functional can close a real gap."]}, "run_times": {"this_property": ["r²SCAN+rVV10 single point with electric field gradients, 2 runs (6 atoms): 33 s (1,400 k-points) and 55 s (2,793 k-points) on 16 vCPUs (AMD EPYC).", "r²SCAN+rVV10 single point (6 atoms, 600 k-points): 17 s on 16 vCPUs (AMD EPYC).", "Together these used 28 vCPU-minutes."]}}